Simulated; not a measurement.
{"formula": "BaNiCr2O8", "space_group": "R-3", "property": "electronic permittivity and Born charges", "method": {"name": "HSE06 perturbation theory, with the ions held, on the structure from r²SCAN+U (U = 2.4 eV on Ni and 1 eV on Cr), in its magnetic order", "program": "dft", "known_error": "In our tests of HSE06 on 15 magnetic insulators, beside four in which it gave no value or didn't finish, the electronic permittivity was typically 6% from the measured one, and no crystal's mean error was much over 10%, except in two compounds of Eu, whose values were 20 and 51% too high."}, "notes": ["The indices and the reflectance, at normal incidence, hold well below the gap and above the vibrations, and the polarisability is by Clausius and Mossotti's relation. A single permittivity is a mean over directions, and the single index and the reflectance follow from the mean electronic permittivity. The principal indices are listed lowest first, and the birefringence is their spread.", "Tensors have x along a and y in the plane of a and b, and a Born tensor is that of the atom at its site's listed position, with a row for each direction of the field. An element's sites are numbered in the structure's order.", "The structure's stability wasn't tested in HSE06.", "The remaining notes are on the crystal's structure and ground state.", "In our tests on oxides of divalent Mn or Ni, the gap in r²SCAN with a U was mostly too narrow, by up to 1.8 eV.", "r²SCAN+U can choose the wrong magnetic order, or give one to a crystal that really has none."], "caution": "The crystal's structure or ground state is in some doubt; see the notes after the results.", "structure": {"cell": {"a": 5.009, "c": 21.837}, "sites": [["Ba", "3a", 0, 0, 0], ["Ni", "3b", 0, 0, 0.5], ["Cr", "6c", 0, 0, 0.2427], ["O", "6c", 0, 0, 0.318], ["O", "18f", 0.0106, 0.3618, 0.8879]], "relaxed_in": "r²SCAN+U (U = 2.4 eV on Ni and 1 eV on Cr)", "starting_structure": "a calculated one from the Alexandria database"}, "values": {"electronic_permittivity": 3.91, "refractive_index": 1.98, "principal_refractive_indices": [1.922, 2.004, 2.004], "birefringence": 0.083, "reflectance_below_the_gap": 0.108, "electronic_polarisability_Å3_per_formula_unit": 18.6, "electronic_permittivity_tensor": [[4.02, 0, 0], [0, 4.02, 0], [0, 0, 3.69]], "born_charges_e": [{"site": "Ba", "mean": 2.74, "tensor": [[2.88, 0.19, 0], [-0.19, 2.88, 0], [0, 0, 2.44]]}, {"site": "Ni", "mean": 2.52, "tensor": [[2.57, -0.78, 0], [0.78, 2.57, 0], [0, 0, 2.42]]}, {"site": "Cr", "mean": 3.55, "tensor": [[3.67, 0.35, 0], [-0.35, 3.67, 0], [0, 0, 3.31]]}, {"site": "O1", "mean": -1.54, "tensor": [[-0.91, 0, 0], [0, -0.91, 0], [0, 0, -2.8]]}, {"site": "O2", "mean": -1.54, "tensor": [[-1.57, -1.09, -0.64], [-1.05, -2.08, -0.46], [-0.54, -0.41, -0.98]]}]}, "ground_state": {"method": "r²SCAN+U", "program": "dft", "energy_above_hull_meV_per_atom": 31, "magnetic_order": "ferromagnetic", "kind_of_order_is_decided_in_this_method": false}, "notes_on_the_results": {"notes": ["The remaining notes are on the crystal's structure and ground state.", "The magnetic order is undecided, since the lowest states are too close to rank with confidence."]}, "run_times": {"this_property": ["HSE06 single point (12 atoms, 32 k-points, spin-polarised): 16 s on 16 vCPUs (AMD EPYC).", "HSE06 DFPT permittivity and Born charges with their ground state (12 atoms, 32 k-points, further k-points of its own for the field's response, spin-polarised): 2.4 min on 16 vCPUs (AMD EPYC).", "Together these used 42 vCPU-minutes."]}}